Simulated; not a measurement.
{"formula": "Ca2Cu4InGa3", "space_group": "P-4m2", "property": "electric field gradients and quadrupole couplings", "method": {"name": "r²SCAN", "program": "dft", "known_error": "In our tests on 74 crystals, 83 quadrupole couplings of various elements lay typically 10% from the measured ones, and within 25% four times in five, though small ones can be far off."}, "notes": ["The gradients are for atoms at rest. Vzz is the tensor's principal value of largest size. A coupling is the size of eQVzz/h, for the isotope's tabulated quadrupole moment Q (Stone, IAEA, INDC(NDS)-0833, 2021). A site's number counts its element's sites in the structure's order.", "Spin–orbit coupling is left out, which can move the gradients at and beside In. In our tests it moved some heavy elements' by next to nothing, and Bi's in Bi₂Se₃ by over half."], "caution": "Some of these results are doubtful; see the notes after them.", "structure": {"cell": {"a": 4.224, "c": 10.252}, "sites": [["Ca", "2g", 0, 0.5, 0.2387], ["Cu", "1a", 0, 0, 0], ["Cu", "1b", 0.5, 0.5, 0], ["Cu", "2g", 0, 0.5, 0.6472], ["In", "1c", 0.5, 0.5, 0.5], ["Ga", "1d", 0, 0, 0.5], ["Ga", "2g", 0, 0.5, 0.8829]], "relaxed_in": "r²SCAN", "starting_structure": "a calculated one from the Alexandria database"}, "values": {"sites": {"Ca": {"Vzz_1e21_V_per_m2": 0.68, "asymmetry": 0.18, "isotope": "43Ca", "quadrupole_coupling_size_MHz": 0.669, "highest_NQR_line_MHz": 0.143}, "Cu1": {"Vzz_1e21_V_per_m2": 1.87, "asymmetry": 0.0, "Vzz_axis": "along c", "isotope": "63Cu", "quadrupole_coupling_size_MHz": 9.97, "highest_NQR_line_MHz": 4.98}, "Cu2": {"Vzz_1e21_V_per_m2": 1.95, "asymmetry": 0.0, "Vzz_axis": "along c", "isotope": "63Cu", "quadrupole_coupling_size_MHz": 10.4, "highest_NQR_line_MHz": 5.19}, "Cu3": {"Vzz_1e21_V_per_m2": -0.83, "asymmetry": 0.22, "Vzz_axis": "along c (towards a neighbouring Ga)", "isotope": "63Cu", "quadrupole_coupling_size_MHz": 4.4, "highest_NQR_line_MHz": 2.22}, "In": {"Vzz_1e21_V_per_m2": -7.05, "asymmetry": 0.0, "isotope": "115In", "quadrupole_coupling_size_MHz": 132, "highest_NQR_line_MHz": 21.9}, "Ga1": {"Vzz_1e21_V_per_m2": -3.21, "asymmetry": 0.0, "isotope": "69Ga", "quadrupole_coupling_size_MHz": 13.3, "highest_NQR_line_MHz": 6.63}, "Ga2": {"Vzz_1e21_V_per_m2": null}}}, "ground_state": {"method": "r²SCAN", "program": "dft", "energy_above_hull_meV_per_atom": 47, "magnetic_order": "none"}, "notes_on_the_results": {"notes": ["In 10²¹ V/m², Vzz comes out as −0.14 (asymmetry 0.93) at Ga2. That isn't given as a value, since it changes much with the k-points.", "At Cu3, a coarser mesh of k-points changes the gradient by 6%.", "By Löwdin's projections, Cu1's d orbitals hold 9.71 electrons, and dxy + dx²−y² − (dxz + dyz)/2 − dz² is −0.02, with z along the axis of Vzz; Cu2's d orbitals hold 9.71 electrons, and dxy + dx²−y² − (dxz + dyz)/2 − dz² is −0.02, with z along the axis of Vzz; Cu3's d orbitals hold 9.73 electrons, and dxy + dx²−y² − (dxz + dyz)/2 − dz² is 0.00, with z along the axis of Vzz. These counts move charge from anions to cations, so they compare only between sites with like neighbours, and to about 0.03 electron. A positive imbalance makes Vzz more positive, but uneven p orbitals, which aren't counted, often outweigh it.", "At Ca, In and Ga1, a coarser mesh of k-points may change the gradient by up to a quarter, or by 0.04 × 10²¹ V/m² where it is small.", "Where the asymmetry is near 1, Vzz's sign and axis say little."]}, "run_times": {"this_property": ["r²SCAN single point with electric field gradients (10 atoms, 2,250 k-points): 38 s on 16 vCPUs (AMD EPYC).", "r²SCAN single point with electric field gradients (10 atoms, 1,024 k-points): 59 s on 4 vCPUs (AMD EPYC).", "r²SCAN single point (10 atoms, 486 k-points): 65 s on 4 vCPUs (AMD EPYC).", "Together these used 18 vCPU-minutes."]}}